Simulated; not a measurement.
{"formula": "PdCrO2", "space_group": "R-3m", "property": "magnetocrystalline anisotropy and orbital moments", "method": {"name": "r²SCAN with spin–orbit coupling, by second variation with a local stand-in for r²SCAN's exchange–correlation kernel in the spins' response", "program": "dft", "known_error": "On 20 ferromagnetic metals in our tests, given their measured structures and orders, it had the measured easy direction for 15 and the anisotropy constant within a factor of two for 10, but another order can reverse its sign."}, "notes": ["These values belong to the calculated collinear order, which may well not be the real one, and another order would have others.", "The finest k-mesh has 1,792 points, with 106 empty bands and a smearing of 0.1 eV.", "The remaining notes are on the crystal's structure and ground state.", "A non-collinear magnetic order, of which none was calculated, may be lower.", "r²SCAN+U can choose the wrong magnetic order, or give one to a crystal that really has none."], "caution": "The crystal's structure or ground state is in some doubt; see the notes after the results.", "structure": {"cell": {"a": 2.929, "c": 18.145}, "sites": [["Pd", "3a", 0, 0, 0], ["Cr", "3b", 0, 0, 0.5], ["O", "6c", 0, 0, 0.1106]], "relaxed_in": "r²SCAN+U (U = 1 eV on Cr)", "starting_structure": "a calculated one from the Materials Project"}, "values": {"anisotropy_constant_MJ_per_m3": null}, "measured": ["The measured direction of the moments is in a plane that contains c, in a 120° pattern, at 2 K, by neutron diffraction, on a single crystal (Takatsu et al., arXiv:1403.2804, 2014).", "A measured direction is that of the real order, which may not be the calculated one, and can change with temperature."], "ground_state": {"method": "r²SCAN+U", "program": "dft", "energy_above_hull_meV_per_atom": 0, "magnetic_order": "antiferromagnetic"}, "notes_on_the_results": {"notes": ["None of the figures below is given as a value, since it is an oxide or a halide that comes out as a metal, which is often false and then spoils the anisotropy.", "Spin–orbit coupling is added to the collinear state by second variation. In r²SCAN the spin moments within atomic spheres are Cr ±2.35 μB. This calculation leaves out the U, so its moments and gap differ from the ground state's.", "The easiest direction comes out as [0.03 0.07 1]. Spins along [0.50 1 0] cost 0.0382 meV per magnetic atom more, and along a, the hardest, 0.0517. The barrier between the first two is K = 0.136 MJ/m³, to within about 0.003 from the k-points and their smearing. The order has less symmetry than the crystal, and this is for the domain whose spins are reversed by the shortest step along [110] and kept by that along a.", "Orbital moments within atomic spheres, in second variation, with the spins along [0.03 0.07 1] and then along [0.50 1 0], and positive where parallel to the atom's spin: Cr −0.020 and −0.018 μB.", "In the calculated order, spins are opposed in 2/3 of the Cr–Cr pairs at 2.93 Å. The real crystal's pattern can be another.", "The remaining notes are on the crystal's structure and ground state.", "In its magnetic order, a distortion strains the crystal by up to 0.4% and shifts atoms by up to 0.02 Å, which is averaged out in the structure that is given.", "The crystal comes out as a metal with its U, which suits insulators: a U favours moments, and an order of charges or orbitals that would open a gap can be missed."]}, "run_times": {"this_property": ["r²SCAN single point with force-theorem magnetic anisotropy, 2 runs (16 atoms, 224 k-points, spin-polarised): 75 s and 3.9 min (1,792-point k-mesh for the non-self-consistent bands) on 16 vCPUs (AMD EPYC).", "pymatgen, Ewald sums of magnetic dipoles: 1 s on 4 vCPUs (AMD EPYC).", "Together these used 82 vCPU-minutes."]}}